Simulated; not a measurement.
{"formula": "NaPu(SO4)2", "space_group": "I-4", "property": "magnetic ground state among collinear orders", "method": {"name": "r²SCAN", "program": "dft", "known_error": "On compounds of Ce, Yb and the actinides in our tests, it told rightly whether a magnet has a net moment or is an antiferromagnet in 29 of 41, and gave moments to 30 of 43 that have no magnetic order."}, "notes": ["The moments are spins alone, and a site's is that within a sphere whose radius is about 0.4 of its atom's shortest bond.", "The values with spin–orbit coupling rest on a further run, with no atom moved and the spins started along c. All the others leave it out. A small change in an actinide's spin doesn't show that the coupling matters little.", "A partly filled 5f shell has several states in r²SCAN, and a calculation can end in one that is up to 0.1 eV per atom above the lowest, with another gap and another ranking of the magnetic orders.", "The moments on plutonium are the spins alone, without the orbital moment, which opposes the spin and is usually as large or larger. The real moments on plutonium, and their order, may be quite different, or they may vanish. With five 5f electrons plutonium's real moment is about 1 μB at most, and with six it is zero, so a larger spin here doesn't mean a larger real moment.", "r²SCAN puts the filled 5f levels of plutonium too high and the empty ones too low, so the real gap may be much wider than r²SCAN's, as it was by 1.5 to 2 eV in our tests of three dioxides.", "With spin–orbit coupling a gap in r²SCAN is usually too narrow, so it needn't be nearer the real one than the gap without."], "caution": "Some of these results are doubtful; see the notes after them.", "values": {"magnetic_order": "ferromagnetic", "kind_of_order_is_decided_in_this_method": false, "net_moment_μB_per_formula_unit": 5.0, "magnetisation_T": 0.42, "site_moments_μB": {"Pu": 4.54}, "with_spin_orbit": {"sizes_of_spin_moments_μB": {"Pu": 4.38}, "net_spin_moment_μB_per_formula_unit": 4.86}, "without_it_on_the_same_k_points": {"sizes_of_spin_moments_μB": {"Pu": 4.54}, "net_spin_moment_μB_per_formula_unit": 5.0}, "list_of_orders_from_another_structure_or_filling": [{"order": "parallel spins", "energy_meV_per_magnetic_atom": 0}, {"order": "spins opposed in none of the Pu–Pu pairs at 4.85 Å, none at 5.00 Å and all at 6.71 Å", "energy_meV_per_magnetic_atom": 0.6}, {"order": "spins opposed in all of the Pu–Pu pairs at 4.85 Å, all at 5.00 Å and none at 6.71 Å", "energy_meV_per_magnetic_atom": 0.6}, {"order": "spins opposed in none of the Pu–Pu pairs at 4.85 Å, all at 5.00 Å and half at 6.71 Å", "energy_meV_per_magnetic_atom": 0.7}]}, "structure": {"cell": {"a": 4.929, "c": 11.542}, "sites": [["Na", "2a", 0, 0, 0], ["Pu", "2c", 0, 0.5, 0.25], ["S", "2b", 0, 0, 0.5], ["S", "2d", 0, 0.5, 0.75], ["O", "8g", 0.1019, 0.2694, 0.8201], ["O", "8g", 0.0995, 0.7731, 0.4272]], "relaxed_in": "r²SCAN", "starting_structure": "a calculated one from the Open Quantum Materials Database"}, "ground_state": {"method": "r²SCAN", "program": "dft", "energy_above_hull_meV_per_atom": 0}, "notes_on_the_results": {"notes": ["By their coarse meshes of k-points, the list's energies can be several meV off.", "The runs in the list of orders had another structure, spin state or filling of the orbitals than the ground state, so their energies don't measure the coupling of its spins.", "The lowest orders that were compared lie within 1 meV per magnetic atom of each other, so in this method the crystal would order only below about 10 K, if at all, unless other pairs of spins couple more strongly.", "The magnetic order is undecided, since the lowest states are too close to rank with confidence. One of them has opposed spins and no net moment, and the values are for another.", "This is the lowest state found from 12 collinear starts. The list's distances and energies, per Pu, are from rougher runs with fewer k-points, on one structure close to the final one. With the two compared states relaxed and with the full k-points, the best other state lies 0.6 meV per Pu higher. The gap depends on the order: in r²SCAN and on the same k-points, another state, with opposed spins and no net moment, has a gap that is 0.06 eV wider. The list leaves out further states, from +0.8 up.", "Parallel spins gain 275 meV per Pu on leaving the crystal's symmetry, under which the electrons share a degenerate level's orbitals equally. That comes from filling some of those orbitals rather than others, together with the distortion, and mostly from the filling if the atoms hardly move.", "Spin–orbit coupling, which the search of orders leaves out, splits an f shell's levels by itself, so the real crystal may gain nothing by distorting.", "A distortion to a lower symmetry strains the crystal by up to 2.3% and shifts atoms by up to 0.10 Å, which is averaged out in the structure that is given. Before that averaging, Pu has 8 O (2 at 2.44, 4 at 2.51 and 2 at 2.55 Å)."]}}